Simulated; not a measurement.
{"formula": "HfO2", "space_group": "Pca2_1", "property": "point defect", "of": {"defect": "K on Hf's site"}, "method": {"name": "HSE06 supercell at one k-point, with the atoms relaxed from where r²SCAN left them after a search in PBEsol, and corrected for its size, with r²SCAN's changes of energy in a larger supercell of 192 atoms", "program": "VASP 6.6.1, with our DFT code for the band gap and the permittivities, and pydefect 0.10.1 for the correction", "known_error": "This sort of defect wasn't checked systematically, but donors' levels deeper than 0.1 eV were 0.3 eV from measured ones on average, and anion vacancies' 0.5 eV; it binds localised holes less deeply than our study in r²SCAN, by up to 2 eV in the widest gaps; those tests had no larger supercell and no relaxation in the hybrid. This method failed a later check on impurities of many sorts, though it would have passed without the cases in Ge. It missed 11 of 52 measured levels, and we allowed at most a fifth. With each missed one put at a band edge, it was off by 17% of the gap on average, and a guess of mid-gap by 24%. That leaves out 54 more, which it hadn't settled or hadn't been run for. Of the 33 in hosts other than Ge it missed 2, and was off by 9%, against that guess's 24%."}, "notes": ["Charges from +3 to −3 were calculated, in a supercell of 96 atoms whose images lie 10.5 Å apart. There, at one mean-value k-point, away from Γ, VASP relaxed 81 defect structures with PBEsol, and then, with r²SCAN, the best at each charge that the defect held. A relaxation stops, often at its first step in the second functional, once it is predicted to gain under 4 meV more in the first or 8 meV in the second, and that gain is counted. One that runs out of steps may have up to 50 meV left. The size correction (after Kumagai and Oba) uses a static permittivity of 19 to 24 by axis.", "This K has no valence electron left to give once the defect's charge is −3, so at −1 and +3 the further holes are on the host's atoms. Only the nearest neighbours are listed, so longer bonds may be left out.", "The remaining notes are on the crystal's structure and ground state.", "The gap in r²SCAN is typically 20 to 30% too narrow, by our tests."], "caution": "Some of these results are doubtful; see the notes after them.", "structure": {"cell": {"a": 5.247, "b": 5.031, "c": 5.06}, "sites": [["Hf", "4a", 0.0325, 0.233, 0], ["O", "4a", 0.133, 0.43, 0.3602], ["O", "4a", 0.2321, 0.9611, 0.7499]], "relaxed_in": "r²SCAN", "starting_structure": "a calculated one from the Materials Project"}, "values": {"host_band_gap_eV": 6.08, "stable_charges": null, "transition_levels": [{"charges": "+3/-1", "above_valence_band_eV": null, "below_conduction_band_eV": null}, {"charges": "-1/-3", "above_valence_band_eV": 1.71, "below_conduction_band_eV": 4.38}]}, "ground_state": {"method": "r²SCAN", "program": "our DFT code", "energy_above_hull_meV_per_atom": 20, "magnetic_order": "none"}, "notes_on_the_results": {"notes": ["VASP then relaxed the perfect cell and eight of the defect's structures in HSE06, on the same lattice. The perfect cell's atoms moved by up to 0.01 Å, which gained 0.02 eV, and the defect's structures were given the same moves beforehand. The valence-band top is the perfect cell's highest level, moved by r²SCAN's step from its k-point to the true top, and the gap of 6.1 eV is HSE06's by our DFT code. These values leave out spin–orbit coupling, which narrows the ground state's gap by 0.05 eV.", "With r²SCAN, VASP also relaxed the states that are stable or nearly so in a larger supercell, of 192 atoms whose images lie 14.3 Å apart, and corrected them likewise. That changed their energies by +0.57 eV at +3, +0.15 eV at +1, −0.04 eV at −1, −0.04 eV at −2 and −0.11 eV at −3. HSE06 wasn't run in that cell, and its energies at those charges are given the same changes.", "As the Fermi level rises through the gap, the defect's charge seems to go from +3 to −1, then −3. (+3/−1) isn't settled: at a charge of +2, its electron might trap itself in so polar a crystal, and no distortion that would trap it was calculated. Whatever that state's energy, the charges +3 and +1 cross 0.72 eV above the valence-band top and 5.37 eV below the conduction-band bottom. The charge of +3 may not be stable at all, since the state at a charge of 0 may lie lower. The charge of −1 may not be stable at all, since the state at a charge of +2 may lie lower. (−1/−3) lies 1.71 eV above the valence-band top and 4.38 eV below the conduction-band bottom. It takes more than one electron at once (negative U), and there the charge −2 lies 0.15 eV higher.", "Counting from the valence-band top, the study from r²SCAN's energies, in the same gap, has (+3/−1) unsettled at 0.58 eV; (−1/−2) unsettled at 1.35 eV; (−2/−3) at 1.78 eV. That study's energy at a charge of −2 isn't plain r²SCAN's, whose self-interaction tends to spread a carrier. The trapped hole's energy is taken from its orbital, as calculated in the same structure without that carrier. Not all of that study's levels are settled.", "At a charge of −3, it has 7 O at 2.31 to 2.54 Å, where Hf had 7 O at 2.03 to 2.25 Å. At a charge of −1, it has 8 O at 2.44 to 2.87 Å, where Hf had 7 O at 2.03 to 2.25 Å, and lies 0.5 Å off the site, and one O atom has moved 1.1 Å away from the defect's site, and two O have formed a bond of 1.47 Å. At a charge of +3, it has 8 O at 2.44 to 2.90 Å, where Hf had 7 O at 2.03 to 2.25 Å, and lies 0.7 Å off the site, and 3 O atoms have moved 0.9 to 1.1 Å off their sites, and two O have formed a bond of 1.46 Å.", "At a charge of +1 it can rearrange, but the best such structure that was found misses being stable by 0.04 eV where it comes nearest: it has 8 O at 2.36 to 2.81 Å, where Hf had 7 O at 2.03 to 2.25 Å, and lies 0.4 Å off the site, and one O atom has moved 1.6 Å off its site, and two O have formed a bond of 1.41 Å.", "The defect's own relaxation in HSE06 gained 0.08 eV at +3, 0.18 eV at +1, 0.04 eV at −1, 0.02 eV at −2 and 0.01 eV at −3. With self-interaction taken out, the study in r²SCAN traps a hole 1.78 eV from the valence-band top, at a charge of −2. Methods can differ by half an eV or more on such a carrier, even on one structure.", "The following capture's numbers are only for information, and aren't settled, since one of its two states isn't counted as stable. At a charge of −1 the defect can capture an electron from the conduction-band bottom, which frees 4.22 eV. The atoms then move, by 7.9 amu^½ Å in mass-weighted distance, and give 3.90 eV to phonons, so the emission peaks at 0.33 eV. Of that relaxation, 0.21 eV is the correction for the cell's size, mostly for the ions' polarisation beyond it. The motion and its forces are only those within the cell. By the forces that set off that motion, the phonons' mean energy is 79 meV, and so the Huang–Rhys factor is 49. That makes the band 1.30 eV wide at half its height in the cold, and 1.37 eV at 300 K. The two states' parabolas cross 0.01 eV up, which is the classical barrier to capture without light. Any error in HSE06's gap passes into these energies. This capture is at the level (−1/−2), 1.86 eV above the valence-band top and 4.22 eV below the conduction-band bottom. That isn't among the levels above, since the state at a charge of −2 misses being stable by 0.15 eV where it comes nearest. In that state, with one unpaired electron and 85% of the atoms' spin on two O, it has 7 O at 2.34 to 2.56 Å, where Hf had 7 O at 2.03 to 2.25 Å.", "At a charge of +1 and −1 at least one starting structure didn't settle, or rearranged the whole cell, and is left out.", "These further numbers aren't settled. States at a charge of +2 and 0 aren't counted, since a carrier is held only weakly or loosely, and a distortion that wasn't calculated might trap it. If they are counted, then by HSE06's own states, at +3, +2, +1, 0, −1, −2 and −3, (+3/0) lies 0.59 eV above the valence-band top, the metastable (+3/+2) lies 0.73 eV above the valence-band top, (0/−1) lies 1.03 eV above the valence-band top and the uncounted state at a charge of +2 misses being stable by 0.15 eV.", "HSE06 often makes so wide a gap too narrow, by a few tenths of an eV or, in the widest, by over 2 eV, so levels may lie further from one edge or both than is given, and one just inside the true gap may be missed.", "This defect has no settled list of stable charges in r²SCAN or HSE06, so the functionals aren't compared on those, or on whether it has donor or acceptor levels. The one level that can be compared is (−1/−3): HSE06 and DD-RSH-CAM put it 28% and 34% of the way up their gaps, and differ by 6% of the gap. Levels that aren't settled in r²SCAN or HSE06 are left out of this comparison, and the functionals may differ more on those. These results aren't independent: each hybrid starts from r²SCAN's structures and spins and tries no other charge, and r²SCAN takes HSE06's band edges.", "Across a series of dopants on Hf's site in this crystal, r²SCAN, HSE06 and DD-RSH-CAM mostly agree on the trend of the levels that all three give as values. Among 10 dopants, 29 pairs of those levels have the same charges and lie at least 5% of the gap apart in some functional, and all three put 26 of these pairs in the same order. That leaves out any level that one of them doesn't settle, on which they may agree less. On whether a dopant can turn positive, negative, both or neither anywhere in the gap, they agree for 10 of the 10 whose stable charges all three give.", "The remaining notes are on the crystal's structure and ground state.", "The crystal lies 20 meV per atom above another structure of this formula, a measured one (COD 1528988) in space group P2_1/c."]}, "run_times": {"this_property": ["Our DFT code, r²SCAN single point (12 atoms, 96 k-points): 13 s on 4 vCPUs (AMD EPYC).", "Our DFT code, HSE06 single point with band energies (12 atoms, 36 k-points, bands at 10 k-points): 60 s on 16 vCPUs (AMD EPYC).", "Our DFT code, r²SCAN single point with band energies (12 atoms, 128 k-points, bands at 4 k-points): 17 s on 4 vCPUs (AMD EPYC).", "Our DFT code, r²SCAN DFPT Γ-point phonons, permittivity and Born charges with their ground state (12 atoms, 96 k-points, further k-points of its own for the field's response): 32 s on 16 vCPUs (AMD EPYC).", "pydefect, finite-size charge corrections, 102 runs: 2 to 4 s each on 4 vCPUs, summing to 4.3 min.", "Its runs, timed or not, include those on the perfect crystal, and the semilocal search for the defect's structures."]}}